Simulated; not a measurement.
{"formula": "Mg3CrN3", "space_group": "P6_3/mmc", "property": "magnetic ordering temperature, exchange couplings and magnons", "method": {"name": "r²SCAN fit to collinear orders' energies, with a classical Monte Carlo", "program": "The DFT code and UppASD 6.0.2", "known_error": "On insulators in our tests, it came within a quarter of the measured ordering temperature for 8 of 17, and was mostly too high."}, "notes": ["These values belong to the calculated collinear order, which may well not be the real one, and another order would have others.", "The couplings are from the energies of collinear orders, with the relaxed crystal held. 12 runs were made, in cells of up to 28 atoms, of which 2 are left out, for moments that changed their sizes or directions. The k-meshes have 60 to 175 points. The order's distortion, which is averaged out of the structure, is left out of these runs too. It lowers the calculated order, so the model can understate that order's stability and its ordering temperature.", "The Curie–Weiss temperature is much rougher than an ordering temperature, and can have the wrong sign where couplings compete.", "With the same couplings, quantum spins S would have mean-field and Curie–Weiss temperatures (S + 1)/S times as large as these classical ones.", "For Cr, Mn, Fe and Ni, r²SCAN's couplings are about 1.2 to 2.2 times too strong (judging by Alaei et al., arXiv:2504.15764). Classical spins order too low, which partly hides that in the temperature.", "The remaining notes are on the crystal's structure and ground state.", "r²SCAN can choose the wrong magnetic order, or give one to a crystal that really has none."], "caution": "Some of these results are doubtful; see the notes after them.", "values": {"neel_temperature_K": null}, "structure": {"cell": {"a": 6.851, "c": 4.348}, "sites": [["Mg", "6h", 0.8283, 0.6566, 0.25], ["Cr", "2c", "1/3", "2/3", 0.25], ["N", "6h", 0.184, 0.368, 0.25]], "relaxed_in": "r²SCAN", "starting_structure": "a calculated one from the Alexandria database"}, "ground_state": {"method": "r²SCAN", "program": "dft", "energy_above_hull_meV_per_atom": 129, "magnetic_order": "antiferromagnetic"}, "notes_on_the_results": {"notes": ["Those differ slightly, which adds to the error of any difference between the runs, and can by itself fail a check.", "The fit is too poor for any of the figures below to be given as a value. Such a misfit comes from couplings of more than two spins, from orbitals that are filled differently in different orders, or from longer couplings than could be fitted.", "They are fitted to E = −Σ J e·e over pairs of unit vectors, so a positive J favours parallel spins. There are 5 couplings, out to 8.2 Å, which take in those of longer bonds. Of the couplings, 1 is too small to tell from none, and taken as none. The fit has no separate term for one bond within that reach, at 7.63 Å, so its coupling is either missing or taken in by others. The fit misses the energies by 6.4 meV per spin, where those energies span 95 meV per spin. The spins are Cr 1.0 μB, by the orders' net moments.", "The chief couplings in meV, each with the first atom's number of such neighbours and how their spins lie: Cr–Cr +8.6 (6 at 4.51 Å, 33% opposed), +6.9 (6 at 6.85 Å, 67% opposed), +3.5 (12 at 8.11 Å, 67% opposed), −7.2 (6 at 8.20 Å, opposed).", "All of one atom's couplings add up to: Cr +32.4 meV. In such a sum each counts as positive where it favours this order. In the model, parallel spins lie 30 meV per spin below this order, with the structure held.", "Cooled in UppASD, the model ends in another collinear order, 30 meV per spin below this order. That gain is 65.0% of the cooled state's energy. In that state the Cr–Cr pairs at 8.11 Å that are opposed in this order have a mean cosine of +1.00, and the Cr–Cr pairs at 8.20 Å that are opposed in this order have a mean cosine of +1.00.", "In a classical Monte Carlo (UppASD) the cooled state orders at 282 K, against 358 K in mean field. That state isn't the collinear order that was calculated. The Curie–Weiss temperature is +358 K for these classical spins.", "The remaining notes are on the crystal's structure and ground state.", "Another structure of this formula, one built by analogy with a form of Ca₃CrN₃, in space group Cmcm, lies 41 meV per atom below the crystal.", "In its magnetic order, a distortion strains the crystal by up to 1.1% and shifts atoms by up to 0.05 Å, which is averaged out in the structure that is given.", "Without a U, the gap in r²SCAN of a compound with moments on an open d shell can be several times too narrow."]}, "run_times": {"this_property": ["r²SCAN single point, 8 runs (28 atoms, spin-polarised): from 10 s (100 k-points) to 41 s (60 k-points) on 16 vCPUs (Intel Xeon), summing to 2.8 min.", "r²SCAN single point (14 atoms, 175 k-points, spin-polarised): 18 s on 4 vCPUs (Intel Xeon).", "r²SCAN single point (14 atoms, 175 k-points, spin-polarised): 89 s on 4 vCPUs (Intel Xeon).", "r²SCAN single point, 2 runs (28 atoms, spin-polarised): 19 s (60 k-points) and 64 s (100 k-points) on 16 vCPUs (Intel Xeon).", "UppASD, classical Heisenberg Monte Carlo temperature scan with the model's ground state (4 spins and 60 couplings per cell, supercells of some thousands of spins): 19 s on 16 vCPUs (Intel Xeon).", "Together these used 80 vCPU-minutes."]}}